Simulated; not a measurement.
{"film": "amorphous In–Ga–Zn oxide (In:Ga:Zn = 2:3:1)", "defect": "an oxygen vacancy", "method": "Plane-wave PAW DFT in VASP 6.6.1, with the potentials In_d, Ga_d_GW, Zn, O and H, at 450 eV, in a periodic amorphous cell of about 72 metal atoms, made self-consistent at the one k-point (¼, ¼, ¼). Each run begins with a rough one in PBEsol, which in a charged cell gives a BRMIX warning, as it starts from neutral atoms. Every run is a single point at a structure that r²SCAN relaxed in our DFT code, in a cell that a learned potential had quenched. A defect's structure is a minimum from a search about one site. It needn't be the lowest there, nor its charge the stable one. The cell has one defect for about 100 O, and a uniform background cancels any charge. Its O are matched to the perfect film's by the least movement, which also names any vacant site, and a distance from the defect is from the nearest of that site and its H. r²SCAN and LAK are meta-GGAs, and HSE06 is a screened hybrid. A shift is a core electron's binding energy, as XPS sees it, less its element's mean in the perfect cell. An initial-state shift has no hole, and is that of the depth of r²SCAN's 1s level, for the metals too. A shift with the hole comes from the cost in total energy of taking an electron from one atom's O 1s, In 3d, Ga 2p or Zn 2p shell and out of the cell, while the valence electrons relax, without spin, and the atoms and the other core electrons are held. That cost less the 1s level's depth is set against its mean over eight O, or two atoms of that metal, drawn at random from the perfect cell, and the difference is added to the initial-state shift. A defect's cell is aligned with the perfect one on the levels of the half of the atoms that lie furthest from the defect. The atoms described are any hydroxyl's O, the nearest metal to any H on metal and, where electrons are trapped, the nearby metal or pair of metals whose spheres gain most s electrons in r²SCAN. Beside an H, those must also match the metals that hold the electrons in our DFT code. If that leaves no O or no metal, the most changed one is added, which is that within 4 Å whose 1s level the defect moves most, up or down. In, Ga and Zn count as bonded to O within 2.65, 2.35 and 2.5 Å, and to H within 2.45, 2.2 and 2.25, and H to O within 1.3.", "film's_making": "The film is modelled by 8 cubic, periodic and stoichiometric cells of 174 atoms, with no surface and no hydrogen of their own. A learned potential cooled each from a melt, at 10 K/ps from 1,900 to 700 K, at no pressure. r²SCAN relaxed the cells to zero pressure, though a cube keeps a shear stress of about 1 GPa, and aged them: it put a vacancy (neutral, and +2) or a proton at each O, or a hydride beside each metal atom, relaxed, undid that and relaxed again, and kept any form that was over 0.04 eV lower with no O–O or metal–metal bond. A wider search can still find lower ones. A sputtered or ALD film isn't made so, and its structure may differ.", "known_errors": "An initial-state shift can have the wrong sign beside a defect: in our first 450 or so defects, r²SCAN's hole added 0.4 to 1.0 eV at a hydroxyl, and took 0.3 to 1.0 eV from a metal with trapped electrons, 0.2 ± 0.1 from a hydride's metal and 0.1 ± 0.2 from an O beside a vacancy. Beside a charged defect that was alone, with no free carriers, the shifts would be roughly 0.2 eV higher for each positive charge and lower for each negative one, which can be 100% of them, and that isn't added. The few drawn atoms leave the zero of the shifts with a hole unsure by about 0.04 eV, or 8% of a shift of 0.5 eV. In five defects' cells, a cutoff of 600 eV or four k-points moved r²SCAN's shifts by at most 0.01 eV, or 2% of their mean size. Between gases, such shifts were within about 5% of those of PySCF with all electrons, though each metal had only two or three gases. No larger cell was tried, and no second code has repeated a film.", "lab_check": "Against hydroxyls' measured O 1s shifts in eight crystalline hydroxides and oxyhydroxides, r²SCAN's were 14% (0.16 eV) off on average, mostly too small, which passes our bar of 25%. LAK's and HSE06's were 12% off. In amorphous InGaZnO₄, ZnGa₂O₄ and ZnAl₂O₄, seven separations of O 1s from a metal's line, less the same in that metal's own oxide, were 92% (0.23 eV) off in r²SCAN, which misses that bar, though the sources themselves scatter by 0.1 to 0.3 eV. The shifts of metal–metal bonds in GaSe and InSe had the right sign and were 33% too small, but are too few for a test. No shift at a vacancy or a hydride was checked.", "series": "XPS shifts: oxygen vacancies in amorphous In–Ga–Zn oxide (In:Ga:Zn = 2:3:1)", "cell": {"name": "cell 8, site 117", "atoms_with_no_defect": "In24 Ga36 Zn12 O102", "side_Å": 12.92, "film's_density_g/cm³": 5.81}, "charge": "+2", "metals_about_the_vacant_site_in_the_perfect_film": "InGa2Zn", "atoms_within_4_Å_of_the_defect_or_described_below,_by_their_numbers_in_this_cell,_xyz_in_Å": "the vacant site: 0.00 0.00 0.00; O 116: 0.25 1.04 1.21; O 117: -0.55 0.80 -1.50; In 6: -0.56 -0.80 1.76; Ga 57: 1.02 1.70 -0.51; Zn 69: -1.54 1.61 0.03; Ga 30: -0.88 -0.97 -2.01; O 72: -2.43 -0.01 0.93; O 115: 2.50 0.53 -0.90; O 137: 0.84 -1.52 -2.25; O 119: -1.80 -2.22 -1.01; O 113: -0.15 -2.91 1.19; O 162: 1.43 -1.29 2.70; O 161: -0.21 3.32 -0.22; Ga 40: 2.49 -0.72 -2.23; O 141: 2.38 2.57 0.55; In 14: 1.41 2.16 2.66; O 92: 1.14 2.64 -2.44; Zn 62: -0.45 1.78 -3.33; In 20: -3.55 -1.49 -0.06", "about_this_form": ["The film doesn't go back once this defect is undone, so its changes include a lasting rearrangement."], "atoms": [{"line": "O 1s of atom 92", "is": "the most changed O within 4 Å", "neighbours_(and_how_many_O_each_metal_has)": "Ga at 1.85 Å (4 O), Zn at 2.02 Å (4 O), Ga at 2.15 Å (6 O), In at 2.17 Å (5 O)", "from_the_defect_Å": 3.77, "in_the_perfect_film": "Ga at 1.82 Å (4 O), Zn at 1.94 Å (4 O), In at 2.08 Å (5 O)", "moved_from_there_Å": 0.72, "initial-state_shift_in_r²SCAN_eV": 0.39, "of_which_the_change_from_the_perfect_film_eV": 0.73, "shift_with_the_hole_eV": {"r²SCAN": 0.25, "LAK": 0.25, "HSE06": 0.25}}, {"line": "Zn 2p of atom 62", "is": "the most changed metal within 4 Å", "neighbours": "O at 1.94, 1.99, 2.02 and 2.08 Å; nearest metal Ga at 3.08 Å", "from_the_defect_Å": 3.8, "in_the_perfect_film": "O at 1.94, 1.98, 1.98 and 2.01 Å; nearest metal Zn at 3.05 Å", "moved_from_there_Å": 0.26, "initial-state_shift_in_r²SCAN_eV": 0.06, "of_which_the_change_from_the_perfect_film_eV": 0.6, "shift_with_the_hole_eV": {"r²SCAN": 0.15, "LAK": 0.16, "HSE06": 0.15}}], "other_atoms_within_4_Å": {"columns": "the atom (and its neighbours), its distance from the defect in Å, its initial-state shift in r²SCAN, and the change in that from the perfect film, in eV", "rows": ["O 116 (In2GaZn, was In2Ga2) 1.62 0.04 -0.18", "O 117 (Ga2Zn2, was GaZn2) 1.78 0.22 0.67", "In 6 (5 O, was 6 O) 2.02 0.45 0.46", "Ga 57 (6 O, was 5 O) 2.05 0.02 -0.10", "Zn 69 (6 O, was 5 O) 2.23 -0.22 -0.38", "Ga 30 (4 O) 2.40 -0.17 0.03", "O 72 (In3Zn) 2.60 0.25 -0.24", "O 115 (InGa2) 2.71 -0.19 -0.17", "O 137 (Ga2Zn) 2.85 -0.20 -0.15", "O 119 (InGaZn, was InGa2Zn) 3.03 0.10 -0.24", "O 113 (InGa2) 3.14 0.27 0.65", "O 162 (In2GaZn) 3.32 0.15 0.32", "O 161 (In2GaZn) 3.34 -0.54 -0.38", "Ga 40 (4 O) 3.42 -0.42 -0.32", "O 141 (In2Ga2) 3.55 -0.48 -0.46", "In 14 (5 O, was 7 O) 3.70 0.23 0.32", "In 20 (5 O) 3.85 0.30 -0.09"]}, "initial-state_shifts_in_r²SCAN_of_the_cell's_101_O": {"mean_change_from_the_perfect_film_of_the_11_within_4_Å_eV": 0.05, "greatest_eV": {"here": 0.99, "at_the_same_sites_in_the_perfect_film": 0.98}, "number_over_+0.8_eV": {"here": 2, "at_the_same_sites_in_the_perfect_film": 3}}, "rough_addition_to_the_shifts_beside_the_defect_if_it_were_alone,_with_no_background_or_free_carriers,_as_a_point_charge_in_the_film's_calculated_static_permittivity_eV": 0.4, "mean_seconds_for_one_hole_on_16_vCPUs,_with_the_last_two_starting_from_r²SCAN's_orbitals": {"the start in PBEsol": 253, "r²SCAN": 380, "LAK": 430, "HSE06": 3185}, "run_times": ["r²SCAN ground state, with core levels and field gradients, in VASP, 2 runs (173 to 174 atoms): 685 to 767 s each on 16 vCPUs (AMD EPYC, Intel Xeon).", "single points with a core hole in r²SCAN, then LAK, then HSE06, in VASP, 2 runs (173 atoms): 4,027 to 4,469 s each on 16 vCPUs (AMD EPYC, Intel Xeon).", "LAK ground state, with core levels and field gradients, in VASP (173 atoms): 776 s on 16 vCPUs (AMD EPYC).", "HSE06 ground state, with core levels and field gradients, in VASP (173 atoms): 3,442 s on 16 vCPUs (AMD EPYC)."]}